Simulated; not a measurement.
{"formula": "KCaYCl6", "space_group": "P-31c", "property": "relaxed structure and formation energy", "method": {"name": "r²SCAN+rVV10", "program": "dft"}, "notes": ["A learned potential took the relaxation's first steps, and DFT finished it. No distortion of lower symmetry was looked for, except any that an order of spins or orbitals brings, so the crystal may be unstable against one.", "The hull is built from a list of measured and predicted phases of these elements, in the same method. Most of those were relaxed by a learned potential and then loosely by DFT, which in a few left the potential's cell as it was.", "In our tests the cohesive energies of 22 transition metals missed by 0.4 eV per atom on average, and a compound carries its elements' errors in proportion.", "The formation energy is relative to bcc K, fcc Ca, hcp Y (ferromagnetic in r²SCAN+rVV10, unlike the real metal; the moments lower that metal by about 40 meV per Y atom) and Cl₂ molecules.", "Our list of phases has no other structure of this formula, so none was compared.", "The gap of a halide in r²SCAN+rVV10 is typically 25 to 35% too narrow, by our tests."], "values": {"formation_energy_eV_per_atom": -2.661, "energy_above_hull_meV_per_atom": 20, "cohesive_energy_eV_per_atom": 4.37, "band_gap_eV": 5.78, "gap_is_direct": false, "least_direct_gap_eV": 5.82, "density_g_per_cm3": 2.31, "volume_Å3_per_atom": 30.44, "magnetic_order": "none", "dimensions_of_bonding": 3, "is_polar": false, "nearest_neighbours_Å": {"Y–Cl": 2.64, "Ca–Cl": 2.73, "K–Cl": 3.1}, "neighbours": {"K": "6 Cl at 3.10 Å [KCl₆ octahedron]", "Ca": "6 Cl at 2.73 Å [CaCl₆ octahedron, angles 80 to 95°]", "Y": "6 Cl at 2.64 Å [YCl₆ octahedron, angles 84 to 95°]", "Cl": "1 Y at 2.64 Å, 1 Ca at 2.73 Å and 1 K at 3.10 Å"}, "lowest_mixture_of_other_formulas": [{"formula": "KY2Cl7", "space_group": "P2_1/c", "share_of_atoms": 0.37, "formation_energy_eV_per_atom": -2.654, "structure_is_from": "the Materials Project"}, {"formula": "CaCl2", "space_group": "Pbca", "share_of_atoms": 0.333, "formation_energy_eV_per_atom": -2.808, "structure_is_by_analogy": true}, {"formula": "K2YCl5", "space_group": "Pnma", "share_of_atoms": 0.296, "formation_energy_eV_per_atom": -2.572, "structure_is_from": "the Materials Project"}], "energy_above_that_mixture_meV_per_atom": 20}, "structure": {"cell": {"a": 7.016, "c": 12.85}, "sites": [["K", "2b", 0, 0, 0], ["Ca", "2c", "1/3", "2/3", 0.25], ["Y", "2d", "2/3", "1/3", 0.25], ["Cl", "12i", 0.0092, 0.3724, 0.6335]], "relaxed_in": "r²SCAN+rVV10", "before_relaxation": {"source": "a calculated one from the Alexandria database", "space_group": "P-31c", "cell": {"a": 7.113, "c": 13.532}, "sites": [["K", "2b", 0, 0, 0], ["Ca", "2c", "1/3", "2/3", 0.25], ["Y", "2d", "2/3", "1/3", 0.25], ["Cl", "12i", 0.0103, 0.3746, 0.6387]]}}, "notes_on_the_results": {"notes": ["Through its 6 Cl, Ca shares edges with 3 Y. Through its 6 Cl, Y shares edges with 3 Ca. That count leaves out K.", "The CaCl₂ in the mixture lies 10 meV per atom below a measured form, which is in space group Pnnm (COD 1011280).", "No moments survive from a start with parallel spins.", "The band gap is indirect, from a point near k = (0.22, 0, 0) to M. At their nearest, the two edges' k-points lie 0.29 Å⁻¹ apart. The least direct gap lies at M. Here k is in the reciprocal axes of the conventional cell."], "on_the_method": {"known_error": "On compounds with a large volume per atom in our tests, it missed measured formation enthalpies by 0.06 eV per atom and volumes by 1.7% on average. Its competing phases and elements may have used any of our builds. Put on one zero, their energies agreed within 0.13 meV per atom in nine of ten, but about one magnetic run in fifty ended in another state."}}, "run_times": {"relaxation_and_ground_state": ["The learned potential PET-MAD, first guess at the structure, which DFT may not use (18 atoms): 13 s on 4 vCPUs (AMD EPYC).", "r²SCAN+rVV10 single point (18 atoms, 32 k-points, spin-polarised): 10 s on 16 vCPUs (AMD EPYC).", "r²SCAN+rVV10 single point (18 atoms, 75 k-points): 18 s on 4 vCPUs (Intel Xeon).", "r²SCAN+rVV10 relaxation (18 atoms, 32 k-points, 6 steps): 16 s on 16 vCPUs (Intel Xeon).", "r²SCAN+rVV10 single point with band energies, 2 runs (18 atoms, 32 k-points): 6 s (bands at 26 k-points) and 6 s (bands at 18 k-points) on 16 vCPUs (AMD EPYC).", "Together these used 12 vCPU-minutes."]}}